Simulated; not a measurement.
{"formula": "C9H8MnO6", "space_group": "P2_1", "property": "one free layer's structure and bands, and the energy to peel it off the crystal", "method": {"name": "r²SCAN+rVV10, with HSE06 for the gap that is marked so", "program": "dft", "known_error": "Layers with moments or a Hubbard U are all but untested against measurement, and in our tests of r²SCAN+rVV10 on others its exfoliation energies lay within the wide scatter of measurements for three crystals and 35% under the one measurement for a fourth, the gaps of 11 monolayers were on average a fifth narrower than tunnelling spectra give on a substrate (which itself narrows them), and the ionisation energies of three dichalcogenides were within 0.15 eV of the usual values on a substrate, so that with the narrow gaps their affinities came out 0.4 to 0.6 eV too large, while wide-gap BN's ionisation energy was 1.5 eV too small. Those tests were all without HSE06."}, "notes": ["The gap is called direct or indirect in the zone of the layer's magnetic cell.", "X lies along the layer's a, and Y along its b.", "The layer's values leave out spin–orbit coupling.", "The free layer keeps the order of spins that it has within the crystal, and no other was tried.", "The shortest contact between the crystal's layers is H–H.", "The layer was relaxed with about 14 Å of vacuum between its images, keeping its symmetry, and wasn't tested for distortions or unstable vibrations. Its cell is converged to about 0.3% by its stress, with any steps made between relaxations in fixed cells.", "The space group and the ground state are the bulk crystal's, as are the sizes of the errors in the later notes, though their warnings about the method hold for the layer too.", "The remaining notes are on the crystal's structure and ground state.", "Without a U, the gap in r²SCAN+rVV10 of a compound with moments on an open d shell can be several times too narrow.", "r²SCAN+rVV10 can choose the wrong magnetic order, or give one to a crystal that really has none."], "caution": "Some of these results are doubtful; see the notes after them.", "structure": {"free_layer": {"layer_group_in_its_standard_setting": "p2_111", "cell": {"a": 9.138, "b": 10.106, "gamma": 90.0}, "columns": ["element", "x", "y", "height_Å", "moment_within_its_sphere_μB"], "atoms": [["Mn", 0.0299, 0.3946, -0.579, -4.08], ["Mn", 0.0299, 0.8946, -0.579, 4.08], ["Mn", 0.5299, 0.1054, 0.579, 4.08], ["Mn", 0.5299, 0.6054, 0.579, -4.08], ["H", 0.8976, 0.3062, -6.102, 0.0], ["H", 0.8976, 0.8062, -6.102, 0.0], ["H", 0.6902, 0.1457, -6.091, 0.0], ["H", 0.6902, 0.6457, -6.091, 0.0], ["H", 0.6653, 0.4859, -4.283, 0.0], ["H", 0.6653, 0.9859, -4.283, 0.0], ["H", 0.0737, 0.3035, -4.208, 0.0], ["H", 0.0737, 0.8035, -4.208, 0.0], ["H", 0.7129, 0.3207, -3.179, 0.0], ["H", 0.7129, 0.8207, -3.179, 0.0], ["H", 0.6261, 0.431, -2.03, 0.0], ["H", 0.6261, 0.931, -2.03, 0.0], ["H", 0.3203, 0.0145, -1.113, 0.0], ["H", 0.3203, 0.5145, -1.113, 0.0], ["H", 0.3854, 0.3877, -0.441, 0.0], ["H", 0.3854, 0.8877, -0.441, 0.0], ["H", 0.8854, 0.1123, 0.441, 0.0], ["H", 0.8854, 0.6123, 0.441, 0.0], ["H", 0.8204, 0.4855, 1.113, 0.0], ["H", 0.8204, 0.9855, 1.113, 0.0], ["H", 0.1261, 0.069, 2.03, 0.0], ["H", 0.1261, 0.569, 2.03, 0.0], ["H", 0.2129, 0.1793, 3.179, 0.0], ["H", 0.2129, 0.6793, 3.179, 0.0], ["H", 0.5737, 0.1965, 4.208, 0.0], ["H", 0.5737, 0.6965, 4.208, 0.0], ["H", 0.1653, 0.0141, 4.283, 0.0], ["H", 0.1653, 0.5141, 4.283, 0.0], ["H", 0.1902, 0.3543, 6.091, 0.0], ["H", 0.1902, 0.8543, 6.091, 0.0], ["H", 0.3976, 0.1938, 6.102, 0.0], ["H", 0.3976, 0.6938, 6.102, 0.0], ["C", 0.8869, 0.2337, -5.311, 0.0], ["C", 0.8869, 0.7337, -5.311, 0.0], ["C", 0.7717, 0.1441, -5.304, 0.0], ["C", 0.7717, 0.6441, -5.304, 0.0], ["C", 0.7579, 0.0522, -4.28, 0.0], ["C", 0.7579, 0.5522, -4.28, 0.0], ["C", 0.9861, 0.2316, -4.264, 0.0], ["C", 0.9861, 0.7316, -4.264, 0.0], ["C", 0.8616, 0.0465, -3.255, 0.0], ["C", 0.8616, 0.5465, -3.255, 0.0], ["C", 0.9769, 0.1391, -3.228, 0.0], ["C", 0.9769, 0.6391, -3.228, 0.0], ["C", 0.7245, 0.3725, -2.225, 0.0], ["C", 0.7245, 0.8725, -2.225, 0.0], ["C", 0.0884, 0.1525, -2.135, -0.01], ["C", 0.0884, 0.6524, -2.135, 0.01], ["C", 0.7394, 0.2667, -1.163, 0.0], ["C", 0.7394, 0.7667, -1.163, 0.0], ["C", 0.2394, 0.2333, 1.163, 0.0], ["C", 0.2394, 0.7333, 1.163, 0.0], ["C", 0.5884, 0.3476, 2.135, 0.01], ["C", 0.5884, 0.8476, 2.135, -0.01], ["C", 0.2245, 0.1275, 2.225, 0.0], ["C", 0.2245, 0.6275, 2.225, 0.0], ["C", 0.4769, 0.3609, 3.228, 0.0], ["C", 0.4769, 0.8609, 3.228, 0.0], ["C", 0.3616, 0.4535, 3.255, 0.0], ["C", 0.3616, 0.9535, 3.255, 0.0], ["C", 0.4861, 0.2685, 4.264, 0.0], ["C", 0.4861, 0.7684, 4.264, 0.0], ["C", 0.2579, 0.4478, 4.28, 0.0], ["C", 0.2579, 0.9478, 4.28, 0.0], ["C", 0.2717, 0.3559, 5.304, 0.0], ["C", 0.2717, 0.8559, 5.304, 0.0], ["C", 0.3869, 0.2663, 5.311, 0.0], ["C", 0.3869, 0.7663, 5.311, 0.0], ["O", 0.8515, 0.4558, -2.245, -0.01], ["O", 0.8515, 0.9558, -2.245, 0.01], ["O", 0.1381, 0.2661, -1.923, 0.0], ["O", 0.1381, 0.7661, -1.923, 0.0], ["O", 0.1304, 0.0511, -1.486, 0.01], ["O", 0.1304, 0.5511, -1.486, -0.01], ["O", 0.6325, 0.1897, -1.078, 0.01], ["O", 0.6325, 0.6897, -1.078, -0.01], ["O", 0.4115, 0.4761, -0.776, -0.01], ["O", 0.4115, 0.9761, -0.776, 0.01], ["O", 0.8547, 0.2592, -0.477, -0.02], ["O", 0.8547, 0.7592, -0.477, 0.02], ["O", 0.3547, 0.2408, 0.477, 0.02], ["O", 0.3547, 0.7408, 0.477, -0.02], ["O", 0.9115, 0.0239, 0.776, 0.01], ["O", 0.9115, 0.5239, 0.776, -0.01], ["O", 0.1325, 0.3103, 1.078, -0.01], ["O", 0.1325, 0.8103, 1.078, 0.01], ["O", 0.6304, 0.4489, 1.486, -0.01], ["O", 0.6304, 0.9489, 1.486, 0.01], ["O", 0.6381, 0.2339, 1.923, 0.0], ["O", 0.6381, 0.7339, 1.923, 0.0], ["O", 0.3515, 0.0441, 2.245, 0.01], ["O", 0.3515, 0.5442, 2.245, -0.01]], "relaxed_in": "r²SCAN+rVV10"}, "bulk_crystal": {"cell": {"a": 5.068, "b": 9.323, "c": 9.577, "beta": 87.67}, "sites": [["Mn", "2a", 0.2191, 0.0066, 0.4474], ["H", "2a", 0.0286, 0.7923, 0.6107], ["H", "2a", 0.1215, 0.6836, 0.033], ["H", "2a", 0.2197, 0.3625, 0.4519], ["H", "2a", 0.1715, 0.6187, 0.2742], ["H", "2a", 0.1629, 0.2213, 0.1626], ["H", "2a", 0.4061, 0.7127, 0.1648], ["H", "2a", 0.4367, 0.0571, 0.0643], ["H", "2a", 0.4879, 0.9081, 0.8493], ["C", "2a", 0.0219, 0.2692, 0.9603], ["C", "2a", 0.0423, 0.3576, 0.8428], ["C", "2a", 0.1856, 0.2894, 0.0713], ["C", "2a", 0.239, 0.4644, 0.8343], ["C", "2a", 0.2863, 0.5657, 0.7151], ["C", "2a", 0.289, 0.7169, 0.2632], ["C", "2a", 0.3819, 0.3935, 0.0647], ["C", "2a", 0.4089, 0.4771, 0.9455], ["C", "2a", 0.4852, 0.7247, 0.3778], ["O", "2a", 0.046, 0.385, 0.4151], ["O", "2a", 0.095, 0.6051, 0.6415], ["O", "2a", 0.1204, 0.8403, 0.2668], ["O", "2a", 0.3633, 0.1188, 0.6165], ["O", "2a", 0.5167, 0.6127, 0.6943], ["O", "2a", 0.5077, 0.3344, 0.5453]], "relaxed_in": "r²SCAN+rVV10", "starting_structure": "a measured one from the Crystallography Open Database"}}, "values": {"exfoliation_energy_meV_per_Å2": 19.4, "exfoliation_energy_meV_per_atom": 19, "layer_band_gap_eV": 2.34, "layer_gap_is_direct": null, "layer_least_direct_gap_eV": 2.35, "layer_least_direct_gap_at": "Γ", "layer_band_gap_hse06_eV": 3.88, "layer_ionisation_energy_eV": 4.1, "layer_electron_affinity_eV": 1.76, "layer_magnetic_order": "antiferromagnetic", "layer_thickness_between_outermost_nuclei_Å": 12.2, "layer_strain_when_freed_percent": {"least": -2.0, "greatest": -0.3}, "layer_spacing_in_the_crystal_Å": 9.57, "shortest_contact_between_layers_Å": 2.25}, "ground_state": {"method": "r²SCAN+rVV10", "program": "dft", "energy_above_hull_meV_per_atom": 181, "magnetic_order": "antiferromagnetic"}, "notes_on_the_results": {"notes": ["The layer changes its shape when it's freed, with atoms moving by up to 0.6 Å.", "The layer's gap comes out indirect, with its valence top at Y and its conduction bottom at Γ, but by under 0.1 eV, too little for the method to settle.", "In HSE06, by the DFT code, at the same positions and without spin–orbit coupling, the layer's gap is 3.88 eV. The crystal's gap in HSE06 is 3.91 eV.", "The cell given is the layer's magnetic one, with 2 times the area of its chemical cell."]}, "run_times": {"this_property": ["r²SCAN+rVV10 single point, 7 runs (96 atoms, spin-polarised): from 39 s (3×3×3 k-mesh) to 53 s (9 k-points, cell with vacuum) on 16 vCPUs (AMD EPYC), summing to 5.3 min.", "r²SCAN+rVV10 relaxation in a fixed cell, 5 runs (96 atoms, spin-polarised): from 1.9 min (3×3×3 k-mesh, 12 steps) to 8.0 min (9 k-points, cell with vacuum, 25 steps) on 16 vCPUs, summing to 25 min.", "r²SCAN+rVV10 single point with band energies, 2 runs (96 atoms, 9 k-points, spin-polarised, cell with vacuum): 3.2 min (bands at 29 k-points) and 3.5 min (bands at 32 k-points) on 16 vCPUs (AMD EPYC).", "HSE06 single point with band energies, 2 runs (96 atoms, bands at 1 k-point, spin-polarised): 2.0 min (8 k-points) and 5.0 min (4 k-points, cell with vacuum) on 32 vCPUs (AMD EPYC).", "Together these used 13 vCPU-hours."]}}